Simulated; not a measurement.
{"formula": "La3Cu3Sb4", "space_group": "I-43d", "property": "Bader charges", "method": {"name": "r²SCAN, with Bader's analysis of the density", "program": "our DFT code", "known_error": "In our tests on over 100 crystals, our DFT code's and VASP's mean charges of an element differed by 0.01 e in the median, and by about 0.3 e at most, in perchlorates, where our DFT code's match a calculation with all the electrons."}, "notes": ["A Bader charge is not an oxidation state: in a salt it's usually smaller, and in an alloy it also counts how the atoms share the space.", "Our own script averages the atoms' charges, and gives any maximum of the density on a bond between two like atoms of a non-metal or metalloid to those atoms.", "The values leave out spin–orbit coupling."], "caution": "The crystal's structure or ground state is in some doubt; see the notes after the results.", "structure": {"cell": {"a": 9.888}, "sites": [["La", "12a", 0.375, 0, 0.25], ["Cu", "12b", 0.875, 0, 0.25], ["Sb", "16c", 0.0779, 0.0779, 0.0779]], "relaxed_in": "r²SCAN", "starting_structure": "a calculated one from the Materials Project"}, "values": {"mean_charges_e": {"La": 1.53, "Cu": -0.34, "Sb": -0.89}, "mean_basin_volumes_Å3": {"La": 22.1, "Cu": 16.2, "Sb": 31.7}}, "ground_state": {"method": "r²SCAN", "program": "our DFT code", "energy_above_hull_meV_per_atom": 0, "magnetic_order": "none"}, "notes_on_the_results": {"notes": ["The remaining notes are on the crystal's structure and ground state.", "The ground state's band edges weren't searched for again with spin–orbit coupling, so its gap with that may be too wide.", "In r²SCAN, a gap as narrow as this crystal's is often half the real one, or less."]}, "run_times": {"this_property": ["Our DFT code, r²SCAN single point with Bader charges (20 atoms, 5×5×5 k-mesh): 53 s on 4 vCPUs (AMD EPYC)."]}}